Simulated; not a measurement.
{"formula": "MgAu2Zn", "space_group": "P4/mmm", "property": "Mössbauer parameters", "of": {"nucleus": "197Au"}, "method": {"name": "r²SCAN", "program": "dft", "known_error": "Those of linear gold(I) were 11 to 38% too small, and those of square-planar gold(III) up to 1.9 mm/s off, most of all where the measured one is near zero."}, "notes": ["Spin–orbit coupling is left out, which can move the gradients at and beside Au. In our tests it moved some heavy elements' by next to nothing, and Bi's in Bi₂Se₃ by over half.", "The line was fitted to shifts from −1.47 to +2.45 mm/s, so one outside that range may be further off."], "caution": "The crystal's structure or ground state is in some doubt; see the notes after the results.", "values": {"sites": {"Au": {"isomer_shift_mm_per_s": null, "quadrupole_splitting_mm_per_s": -0.33, "Vzz_1e21_V_per_m2": -3.08, "asymmetry": 0, "Vzz_axis": "along c (towards a neighbouring Au)"}}}, "structure": {"cell": {"a": 3.238, "c": 6.297}, "sites": [["Mg", "1a", 0, 0, 0], ["Au", "2h", 0.5, 0.5, 0.2608], ["Zn", "1b", 0, 0, 0.5]], "relaxed_in": "r²SCAN", "starting_structure": "a calculated one from the Open Quantum Materials Database"}, "ground_state": {"method": "r²SCAN", "program": "dft", "energy_above_hull_meV_per_atom": 6, "magnetic_order": "none"}, "notes_on_the_results": {"notes": ["The parameters are for atoms at rest. Velocities are for the γ ray of 77.3 keV. The splitting has the sign of eQVzz, for the ground level's tabulated quadrupole moment Q of +547 mb (Stone, IAEA, INDC(NDS)-0833, 2021).", "At Au the isomer shift comes out as +3.19 mm/s.", "By Löwdin's projections in the DFT code, Au's d orbitals hold 9.81 electrons, and dxy + dx²−y² − (dxz + dyz)/2 − dz² is 0.00, with z along the axis of Vzz. These counts move charge from anions to cations, so they compare only between sites with like neighbours, and to about 0.03 electron. A positive imbalance makes Vzz more positive, but uneven p orbitals, which aren't counted, often outweigh it.", "The isomer shift is against a source in Pt, from the density at the nucleus by a straight line that is fitted to the measured shifts of 12 sites. It misses those by nearly a fifth of their range, so the shift isn't given as a value.", "The remaining notes are on the crystal's structure and ground state.", "The crystal lies 6 meV per atom above another structure of this formula, one from OQMD in space group P6_3/mmc."]}, "run_times": {"this_property": ["r²SCAN single point with electric field gradients (4 atoms, 15,000 k-points): 94 s on 4 vCPUs (Intel Xeon).", "r²SCAN single point with electric field gradients on a coarser k-mesh as a check (4 atoms, 5,832 k-points): 64 s on 4 vCPUs (Intel Xeon).", "r²SCAN single point (4 atoms, 3,150 k-points): 19 s on 4 vCPUs (AMD EPYC).", "Together these used 12 vCPU-minutes."]}}